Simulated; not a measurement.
{"formula": "Pd20Sb7", "space_group": "R-3", "property": "relaxed structure and formation energy", "method": {"name": "r²SCAN", "program": "dft", "known_error": "On compounds other than oxides and halides in our tests, it missed measured formation enthalpies by 0.06 eV per atom and volumes by 1.6% on average. Its competing phases and elements may have used one too. Put on one zero, their energies agreed within 0.13 meV per atom in nine of ten, but about one magnetic run in fifty ended in another state."}, "notes": ["A learned potential took the relaxation's first steps, and DFT finished it. No distortion of lower symmetry was looked for, except any that an order of spins or orbitals brings, so the crystal may be unstable against one.", "The values with spin–orbit coupling rest on a further run, with no atom moved. All the others leave it out.", "The hull is built from a list of measured and predicted phases of these elements, in the same method. Most of those were relaxed by a learned potential and then loosely by DFT, which in a few left the potential's cell as it was.", "In our tests the cohesive energies of 22 transition metals missed by 0.4 eV per atom on average, and a compound carries its elements' errors in proportion.", "The states at the Fermi level are averaged over about 0.1 eV.", "A label such as Pd1 counts that element's sites, in the structure's order.", "The formation energy is relative to fcc Pd (ferromagnetic in r²SCAN, unlike the real metal; the moments lower that metal by about 10 meV per Pd atom) and rhombohedral Sb.", "Our list of phases has no other structure of this formula, so none was compared."], "structure": {"cell": {"a": 11.825, "c": 11.097}, "sites": [["Pd", "6c", 0, 0, 0.3773], ["Pd", "18f", 0.0258, 0.2415, 0.4497], ["Pd", "18f", 0.0365, 0.1889, 0.1896], ["Pd", "18f", 0.0469, 0.2501, 0.9406], ["Sb", "3a", 0, 0, 0], ["Sb", "18f", 0.0397, 0.2311, 0.686]], "relaxed_in": "r²SCAN", "before_relaxation": {"source": "a measured one from the Crystallography Open Database", "space_group": "R-3", "cell": {"a": 11.734, "c": 11.021}, "sites": [["Pd", "6c", 0, 0, 0.3774], ["Pd", "18f", 0.0288, 0.2421, 0.4481], ["Pd", "18f", 0.0361, 0.1866, 0.1881], ["Pd", "18f", 0.0483, 0.2524, 0.9397], ["Sb", "3a", 0, 0, 0], ["Sb", "18f", 0.0387, 0.2305, 0.6848]]}}, "values": {"formation_energy_eV_per_atom": -0.439, "energy_above_hull_meV_per_atom": 0, "cohesive_energy_eV_per_atom": 4.14, "band_gap_eV": 0.0, "states_at_fermi_level_per_eV_per_atom": 0.34, "unenhanced_sommerfeld_coefficient_mJ_per_K2_per_mol_of_atoms": 0.81, "density_g_per_cm3": 11.05, "volume_Å3_per_atom": 16.59, "magnetic_order": "none", "formation_energy_with_spin_orbit_eV_per_atom": -0.43, "band_gap_with_spin_orbit_eV": 0.0, "states_at_fermi_level_with_spin_orbit_per_eV_per_atom": 0.35, "dimensions_of_bonding": 3, "is_polar": false, "nearest_neighbours_Å": {"Pd–Sb": 2.63}, "neighbours": {"Pd1": "3 Sb at 2.63 Å and 7 Pd (1 at 2.72, 3 at 2.83 and 3 at 2.92 Å)", "Pd2": "4 Sb at 2.63 to 3.15 Å and 8 Pd at 2.83 to 3.04 Å", "Pd3": "3 Sb (1 at 2.67, 1 at 2.74 and 1 at 2.94 Å) and 8 Pd at 2.84 to 3.04 Å", "Pd4": "4 Sb at 2.67 to 2.83 Å and 8 Pd at 2.84 to 3.03 Å", "Sb1": "12 Pd (6 at 2.80 and 6 at 2.94 Å) [icosahedron]", "Sb2": "10 Pd at 2.63 to 3.15 Å"}, "lowest_mixture_of_other_formulas": [{"formula": "Pd8Sb3", "space_group": "R-3c", "share_of_atoms": 0.873, "formation_energy_eV_per_atom": -0.45, "structure_is_from": "the Materials Project"}, {"formula": "Pd5Sb", "space_group": "C2/m", "share_of_atoms": 0.127, "formation_energy_eV_per_atom": -0.315, "structure_is_by_analogy": true}], "energy_above_that_mixture_meV_per_atom": -5}, "measured": ["Measured at an unlisted temperature: a = 11.734 Å and c = 11.021 Å (Wopersnow and Schubert, Journal of the Less Common Metals, 1977; COD 9012386). The relaxed volume is 2.3% larger. In the measured cell, the relaxed fractional coordinates put every atom within 0.04 Å of its measured place.", "Measured: density 11.3 g/cm³ (rhombohedral, X-ray diffraction).", "Measured: volume 16.22 Å³/atom (diffraction)."], "notes_on_the_results": {"notes": ["The relaxed crystal is itself among the listed phases, one from the Materials Project, and the Materials Project or the COD lists a sample in its space group.", "No lower state came from starting with parallel spins."]}, "run_times": {"relaxation_and_ground_state": ["The learned potential PET-MAD, first guess at the structure, which DFT may not use (27 atoms): 14 s on 4 vCPUs (AMD EPYC).", "r²SCAN single point (27 atoms, 3×3×3 k-mesh, spin-polarised): 29 s on 4 vCPUs (AMD EPYC).", "r²SCAN single point, 4 runs (27 atoms): from 13 s (100 k-points, light settings) to 36 s (250 k-points) on 16 vCPUs (AMD EPYC), summing to 94 s.", "r²SCAN relaxation (27 atoms, 100 k-points, 5 steps): 26 s on 16 vCPUs (AMD EPYC).", "r²SCAN single point with band energies (27 atoms, 5×5×5 k-mesh, bands at 108 k-points): 53 s on 16 vCPUs (AMD EPYC).", "r²SCAN single point with density of states (27 atoms, 54 k-points, 432-point k-mesh for the density of states): 27 s on 16 vCPUs (AMD EPYC).", "r²SCAN+SOC single point with density of states (27 atoms, 54 k-points, 432-point k-mesh for the density of states): 2.1 min on 16 vCPUs (AMD EPYC).", "Together these used 90 vCPU-minutes."]}}